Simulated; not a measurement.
{"formula": "Ca3SiO5", "space_group": "R3m", "property": "spontaneous polarisation and its reversal", "method": {"name": "r²SCAN, with a search for a non-polar structure from which the Berry phase could be followed, at 0 K", "program": "The DFT code, with our own scripts for that search", "known_error": "The search can miss a real ferroelectric, as in our tests it did NaNO₂, which reverses by turning its groups."}, "notes": ["The remaining notes are on the crystal's structure and ground state.", "The gap in r²SCAN is typically 20 to 30% too narrow, by our tests."], "values": {"spontaneous_polarisation_μC_per_cm2": null, "switching_barrier_upper_bound_meV_per_atom": null, "polar_well_depth_upper_bound_meV_per_atom": null, "ideal_switching_field_upper_bound_MV_per_cm": null}, "structure": {"cell": {"a": 7.028, "c": 25.459}, "sites": [["Ca", "9b", 0.158, 0.842, 0], ["Ca", "9b", 0.1745, 0.8255, 0.5463], ["Ca", "9b", 0.1749, 0.8251, 0.7792], ["Si", "3a", 0, 0, 0.2274], ["Si", "3a", 0, 0, 0.4492], ["Si", "3a", 0, 0, 0.6609], ["O", "3a", 0, 0, 0.0656], ["O", "3a", 0, 0, 0.2909], ["O", "3a", 0, 0, 0.3862], ["O", "3a", 0, 0, 0.5955], ["O", "3a", 0, 0, 0.8141], ["O", "3a", 0, 0, 0.9413], ["O", "9b", 0.1256, 0.8744, 0.6833], ["O", "9b", 0.2061, 0.7939, 0.8747], ["O", "9b", 0.2084, 0.7916, 0.1393]], "relaxed_in": "r²SCAN", "starting_structure": "a calculated one from the Materials Project"}, "ground_state": {"method": "r²SCAN", "program": "dft", "energy_above_hull_meV_per_atom": 60, "magnetic_order": "none"}, "notes_on_the_results": {"notes": ["No polarisation is given. It would be the change from a non-polar structure that lies halfway between the crystal and a copy with its whole polarisation reversed. No such structure was found in the crystal's own cell that the atoms could reach by moving directly, without colliding. A non-polar structure that leads to no such copy may still lie nearby. Each atom is taken straight to a nearby place of its kind in the reversed copy, so routes on which a group turns far, and most on which layers slide, aren't tried.", "The remaining notes are on the crystal's structure and ground state.", "Another structure of this formula, one from the Materials Project in space group P-1, lies 44 meV per atom below the crystal."]}}